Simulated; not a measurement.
{"formula": "Sr2SmNbO6", "space_group": "P2_1/c", "property": "electronic permittivity and Born charges", "method": {"name": "HSE06 perturbation theory, with the ions held, on the structure from r²SCAN", "program": "our DFT code", "known_error": "In our tests of HSE06 on 19 crystals without moments, the electronic permittivity was typically 2% from the measured one, and at worst 35% too low, but no tested crystal had 4f in the core."}, "notes": ["The indices and the reflectance, at normal incidence, hold well below the gap and above the vibrations, and the polarisability is by Clausius and Mossotti's relation. A single permittivity is a mean over directions, and the single index and the reflectance follow from the mean electronic permittivity. The principal indices are listed lowest first, and the birefringence is their spread.", "Tensors have x along a and y in the plane of a and b, and a Born tensor is that of the atom at its site's listed position, with a row for each direction of the field. An element's sites are numbered in the structure's order.", "The structure's stability wasn't tested in HSE06.", "The remaining notes are on the crystal's structure and ground state.", "Sm is calculated as trivalent, with its 4f electrons held in the core, so their moment and levels are left out. Its PAW file is pslibrary's, regenerated with an added f projector that was set by agreement with VASP.", "Sm's empty 4f level may really lie below the conduction band, and narrow the gap.", "The gap in r²SCAN is usually too narrow, unless a real 4f level lies inside it."], "caution": "Some of these results are doubtful; see the notes after them.", "values": {"electronic_permittivity": 4.05, "refractive_index": 2.01, "principal_refractive_indices": [2.005, 2.015, 2.016], "birefringence": 0.012, "reflectance_below_the_gap": 0.113, "electronic_polarisability_Å3_per_formula_unit": 17.5, "electronic_permittivity_tensor": [[4.06, 0, -0.01], [0, 4.07, 0], [-0.01, 0, 4.02]], "born_charges_e": [{"site": "Sr", "mean": 2.47, "tensor": [[2.53, -0.13, -0.07], [-0.16, 2.47, 0.05], [0.02, 0.1, 2.42]]}, {"site": "Sm", "mean": 4.63, "tensor": [[4.6, -0.36, 0.54], [0.24, 4.68, 0.09], [-0.39, 0.21, 4.62]]}, {"site": "Nb", "mean": 6.86, "tensor": [[6.86, -0.3, -0.42], [0.1, 6.86, -0.11], [0.23, -0.17, 6.85]]}, {"site": "O1", "mean": -2.74, "tensor": [[-2.0, -0.02, -0.38], [-0.1, -1.74, 0.15], [-0.36, 0.14, -4.48]]}, {"site": "O2", "mean": -2.74, "tensor": [[-3.38, 1.34, 0.2], [1.33, -3.01, -0.08], [0.22, -0.08, -1.82]]}, {"site": "O3", "mean": -2.74, "tensor": [[-2.88, -1.29, 0.18], [-1.34, -3.49, 0.31], [0.2, 0.34, -1.85]]}]}, "structure": {"cell": {"a": 5.845, "b": 5.969, "c": 10.15, "beta": 124.89}, "sites": [["Sr", "4e", 0.2599, 0.0428, 0.7491], ["Sm", "2a", 0, 0, 0], ["Nb", "2d", 0.5, 0, 0.5], ["O", "4e", 0.1789, 0.0313, 0.2695], ["O", "4e", 0.2712, 0.6898, 0.0454], ["O", "4e", 0.3653, 0.2258, 0.0515]], "relaxed_in": "r²SCAN", "starting_structure": "a calculated one from the Materials Project"}, "ground_state": {"method": "r²SCAN", "program": "our DFT code", "energy_above_hull_meV_per_atom": 0, "magnetic_order_without_4f_moments": "none"}, "notes_on_the_results": {"notes": ["The field's k-mesh was a little too coarse. So HSE06's response is corrected by two thirds of the change that r²SCAN shows from that mesh to a converged one, since HSE06's electronic permittivity changed by about that share in our tests. Uncorrected, the mean electronic permittivity is 3.98.", "The remaining notes are on the crystal's structure and ground state.", "Learned potentials relaxed some other structures of this formula and put them higher, and DFT didn't calculate them, so one may still be lower."]}, "run_times": {"this_property": ["Our DFT code, HSE06 single point (20 atoms, 8 k-points): 32 s on 16 vCPUs (Intel Xeon).", "Our DFT code, HSE06 DFPT permittivity and Born charges with their ground state (20 atoms, 8 k-points): 6.2 min on 16 vCPUs (Intel Xeon).", "Our DFT code, r²SCAN DFPT permittivity and Born charges with their ground state, 2 runs (20 atoms): 27 s (8 k-points) and 2.7 min (36 k-points, 144-point k-mesh for the field's response in a reduced basis) on 16 vCPUs (AMD EPYC).", "Together these used 2.6 vCPU-hours."]}}